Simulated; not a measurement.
{"material": "TiAl(101) on Si₃N₄(10−10) (α-silicon nitride structure)", "family": "metal films on ceramics with which they would react", "design": {"metal": "TiAl(101)", "substrate": "alpha-Si3N4(10-10)"}, "interface": "TiAl(101) on Si₃N₄(10−10) (α-silicon nitride structure)", "metal_structure": "L1₀", "model": "A clean film on a clean face, at 0 K. It is strained to a common cell with at least six of its atoms to a layer, and never to a smaller one or a multiple of that, even where the two lattices match, so it usually meets the face at many different sites. The work of adhesion is the work to part them, or twice the metal's surface energy if that is less. The contact angle follows from it by the Young–Dupré equation.", "method": "r²SCAN+rVV10 with PAW, in the DFT code. The learned potential PET-MAD searched for the face's reconstruction and the film's placing, and DFT relaxed the lowest that it found, with the ceramic's lower half held and the film's outer layers rigid. There is no dipole correction. The search had left different reconstructions on the slab's top and its underside, and the film was laid on each. The first is the top's, and the second is the underside's, copied to the top. The work is counted from the more stable interface, which is the first, to the lower of the two bare slabs and of the two free films. The structures, the distances and the work before the sides relax are that interface's. The ceramic's surface energy is that of a slab with the lower of those two reconstructions on both sides, by r²SCAN+rVV10, with its own PAW datasets and a smooth cutoff centred on 510 eV. Each material's crystal, the ceramic's surface energy and the metal's were calculated once beforehand, and aren't among this design's timed runs. The crystals are from the DFT code, and a surface energy whose method isn't given above is from the DFT code.", "check_against_measurements": {"summary": "This method failed its check. On 45 pairs that would react, changes in the work of adhesion were 1.3 J/m² from those of liquid drops, mostly read at second hand, where 0.45 was allowed and predicting none gives 0.94. Under half of the large changes had the right sign. The drops' works were divided by 0.78, for temperature. A real drop lies on the products of its reaction, while this film lies on the unreacted crystal. The angle was not scored, and the height and any barrier are unchecked.", "properties": {}}, "warnings": ["The film is perfectly ordered, and none of its elements is let gather at a face. Its contact angle is only formal."], "caution": "Some of these results are doubtful; see the notes after them.", "work_of_adhesion_J_per_m2": 2.36, "work_to_part_J_per_m2": 2.36, "work_to_part_before_sides_relax_J_per_m2": 4.54, "work_to_part_by_PET_MAD_J_per_m2": null, "given_back_as_sides_relax_J_per_m2": null, "contact_angle_degrees": 81, "metal_surface_energy_J_per_m2": 2.05, "ceramic_surface_energy_mean_of_both_faces_J_per_m2": 2.9, "first_layer_above_highest_ceramic_atom_angstrom": 1.81, "first_layer_to_nearest_ceramic_atom": {"Al–Si": {"least_angstrom": 2.5, "mean_angstrom": 2.73, "film_atoms": 6, "film_atoms_near_the_least": 4, "near_means_within_angstrom": 0.35}, "Al–N": {"least_angstrom": 1.93, "mean_angstrom": 2.78, "film_atoms": 6, "film_atoms_near_the_least": 1, "near_means_within_angstrom": 0.35}, "Ti–Si": {"least_angstrom": 2.47, "mean_angstrom": 2.63, "film_atoms": 6, "film_atoms_near_the_least": 5, "near_means_within_angstrom": 0.35}, "Ti–N": {"least_angstrom": 1.95, "mean_angstrom": 2.4, "film_atoms": 6, "film_atoms_near_the_least": 3, "near_means_within_angstrom": 0.35}}, "in_the_top_angstrom_of_a_cell_of_the_bare_face": "5 N and 3 Si, for the reconstruction under the film", "area_angstrom2": 86.9, "film_principal_strains": [0.0464, 0.0004], "angle_as_laid_between_film_shortest_in_plane_bond_and_face_shortest_repeat_degrees": 0.0, "k_mesh": [5, 2, 1], "electron_barrier_with_HSE06_edges_eV": 3.5, "ceramic_HSE06_gap_on_its_mesh_eV": 6.14, "barrier_range_over_the_middle_atoms_eV": 0.71, "barrier_definition": "The bulk's HSE06 conduction edge, lined up on the electrostatic potential at the slab's middle atoms, less the slab's r²SCAN+rVV10 Fermi level. The range is the span of those atoms' line-ups. That span is between single sites of a thin, relaxed slab, and isn't the mean's error. In 173 test designs the innermost atoms alone moved the mean by at most about 0.25 eV.", "crystals": ["Si₃N₄ is indexed in P31c, with a = 7.742 Å, c = 5.614 Å, as DFT relaxed it. It started from the Materials Project's entry mp-2245, which PET-MAD relaxed first.", "TiAl is indexed in P4/mmm, with a = 2.806 Å, c = 4.057 Å, as DFT relaxed it. It started from the Materials Project's entry mp-1953, which PET-MAD relaxed first."], "structure_relaxed_by_PET_MAD": {"cell_angstrom": [[0.0, 5.614, 0.0], [-15.484, 0.0, 0.0], [0.0, 0.0, 31.92]], "elements": ["Si", "Si", "Si", "Si", "N", "N", "N", "N", "N", "N", "N", "N", "N", "N", "Si", "Si", "Si", "Si", "Si", "Si", "Si", "Si", "N", "N", "N", "N", "N", "N", "N", "N", "N", "N", "N", "N", "Si", "Si", "Si", "Si", "Si", "Si", "Si", "Si", "N", "N", "N", "N", "N", "N", "N", "N", "N", "N", "Si", "Si", "Si", "Si", "Si", "Si", "Si", "Si", "N", "N", "N", "N", "N", "N", "N", "N", "N", "N", "Si", "Si", "Si", "Si", "Si", "Si", "Si", "Si", "N", "N", "N", "N", "N", "N", "N", "N", "N", "N", "N", "N", "Si", "Si", "Si", "Si", "Si", "Si", "Si", "Si", "N", "N", "N", "N", "N", "N", "N", "N", "N", "N", "Si", "Si", "Si", "Si", "Ti", "Ti", "Ti", "Ti", "Ti", "Ti", "Al", "Al", "Al", "Al", "Al", "Al", "Ti", "Ti", "Ti", "Ti", "Ti", "Ti", "Al", "Al", "Al", "Al", "Al", "Al", "Ti", "Ti", "Ti", "Ti", "Ti", "Ti", "Al", "Al", "Al", "Al", "Al", "Al", "Ti", "Ti", "Ti", "Ti", "Ti", "Ti", "Al", "Al", "Al", "Al", "Al", "Al"], "positions_angstrom": [[-2.397, 2.64, 6.534], [-10.139, 2.64, 6.534], [-4.316, 4.49, 6.71], [-12.058, 4.49, 6.71], [-6.486, 2.674, 5.5], [-14.228, 2.674, 5.5], [-5.366, 0.078, 5.989], [-13.108, 0.078, 5.989], [-3.924, 2.968, 5.928], [-11.666, 2.968, 5.928], [-1.309, 1.409, 6.053], [-9.051, 1.409, 6.053], [-1.311, 3.94, 6.152], [-9.053, 3.94, 6.152], [-0.106, 2.694, 6.346], [-7.848, 2.694, 6.346], [-1.415, 5.501, 6.854], [-9.157, 5.501, 6.854], [-6.213, 0.022, 7.577], [-13.955, 0.022, 7.577], [-5.227, 1.82, 6.013], [-12.969, 1.82, 6.013], [-3.04, 5.444, 7.486], [-10.782, 5.444, 7.486], [-5.354, 4.26, 8.086], [-13.096, 4.26, 8.086], [-0.1, 5.583, 8.052], [-7.843, 5.583, 8.052], [-15.394, 2.735, 8.14], [-7.652, 2.735, 8.14], [-5.274, 1.491, 8.033], [-13.016, 1.491, 8.033], [-2.644, 2.432, 8.268], [-10.386, 2.432, 8.268], [-3.626, 1.061, 8.594], [-11.368, 1.061, 8.594], [-6.079, 2.876, 8.725], [-13.822, 2.876, 8.725], [-1.23, 2.677, 9.21], [-8.972, 2.677, 9.21], [-0.337, 5.523, 9.775], [-8.079, 5.523, 9.775], [-1.194, 1.302, 10.279], [-8.936, 1.302, 10.279], [-1.208, 4.09, 10.213], [-8.95, 4.09, 10.213], [-3.872, 0.802, 10.279], [-11.614, 0.802, 10.279], [-6.017, 2.644, 10.432], [-13.76, 2.644, 10.432], [-6.566, 5.425, 10.652], [-14.308, 5.425, 10.652], [-5.442, 1.1, 10.974], [-13.184, 1.1, 10.974], [-2.522, 1.1, 11.358], [-10.264, 1.1, 11.358], [-6.393, 3.907, 11.523], [-14.135, 3.907, 11.523], [-1.595, 3.885, 11.899], [-9.331, 3.882, 11.883], [-2.736, 2.613, 12.225], [-10.477, 2.619, 12.194], [-2.226, 5.414, 12.473], [-9.967, 5.404, 12.435], [-15.497, 3.571, 12.547], [-7.753, 3.579, 12.544], [-5.065, 1.301, 12.678], [-12.816, 1.318, 12.655], [-5.126, 4.093, 12.724], [-12.855, 4.132, 12.672], [-4.189, 2.721, 13.192], [-11.953, 2.748, 13.105], [-5.183, 5.528, 13.678], [-12.91, 5.548, 13.656], [-2.283, 5.545, 14.2], [-9.992, 5.563, 14.139], [-7.541, 3.91, 14.221], [-15.303, 3.915, 14.224], [-6.736, 5.444, 14.429], [-14.474, 5.451, 14.368], [-1.454, 4.134, 14.77], [-9.184, 4.155, 14.738], [-3.897, 5.535, 14.827], [-11.58, 5.588, 14.784], [-3.908, 2.736, 14.975], [-11.694, 2.79, 14.826], [-1.468, 1.345, 14.746], [-9.189, 1.384, 14.618], [-6.761, 2.636, 15.131], [-14.531, 2.648, 15.152], [-7.591, 1.116, 15.182], [-15.308, 1.089, 15.195], [-2.217, 2.757, 15.484], [-10.031, 2.761, 15.281], [-5.295, 2.713, 16.071], [-13.015, 2.809, 15.995], [-4.146, 5.507, 16.536], [-11.827, 5.592, 16.486], [-5.215, 1.211, 17.031], [-12.863, 1.325, 16.944], [-5.298, 4.212, 17.027], [-12.987, 4.34, 16.872], [-0.009, 0.373, 16.771], [-7.868, 0.546, 16.787], [-1.784, 2.578, 17.173], [-9.939, 2.564, 16.967], [-2.741, 5.437, 17.448], [-10.531, 5.447, 17.613], [-1.442, 0.914, 17.597], [-9.292, 1.075, 17.589], [-6.455, 5.579, 17.565], [-14.029, 5.685, 17.553], [-16.099, 3.207, 18.752], [-10.3, 3.563, 18.599], [-20.986, 3.795, 19.321], [-15.595, 6.212, 19.739], [-10.563, 6.278, 19.682], [-20.884, 6.596, 19.613], [-13.222, 4.724, 19.712], [-7.994, 4.964, 19.69], [-18.304, 5.114, 19.371], [-13.175, 2.012, 19.476], [-7.928, 2.208, 19.624], [-18.498, 2.32, 19.605], [-12.05, 3.459, 21.702], [-6.93, 3.59, 21.857], [-17.244, 3.659, 21.662], [-12.276, 6.286, 21.797], [-7.043, 6.39, 21.85], [-17.365, 6.465, 21.796], [-14.744, 4.938, 21.913], [-9.589, 4.928, 21.847], [-19.88, 5.022, 21.745], [-14.73, 2.214, 21.769], [-9.551, 2.162, 21.798], [-19.92, 2.26, 21.848], [-13.771, 3.577, 24.112], [-8.61, 3.577, 24.112], [-18.933, 3.577, 24.112], [-13.771, 6.384, 24.112], [-8.61, 6.384, 24.112], [-18.933, 6.384, 24.112], [-16.352, 4.981, 24.112], [-11.19, 4.981, 24.112], [-21.513, 4.981, 24.112], [-16.352, 2.174, 24.112], [-11.19, 2.174, 24.112], [-21.513, 2.174, 24.112], [-15.442, 3.577, 26.42], [-10.28, 3.577, 26.42], [-20.603, 3.577, 26.42], [-15.442, 6.384, 26.42], [-10.28, 6.384, 26.42], [-20.603, 6.384, 26.42], [-12.861, 4.981, 26.42], [-7.7, 4.981, 26.42], [-18.022, 4.981, 26.42], [-12.861, 2.174, 26.42], [-7.7, 2.174, 26.42], [-18.022, 2.174, 26.42]]}, "structure_relaxed_by_DFT": {"cell_angstrom": [[0.0, 5.614, 0.0], [-15.484, 0.0, 0.0], [0.0, 0.0, 31.92]], "elements": ["Si", "Si", "Si", "Si", "N", "N", "N", "N", "N", "N", "N", "N", "N", "N", "Si", "Si", "Si", "Si", "Si", "Si", "Si", "Si", "N", "N", "N", "N", "N", "N", "N", "N", "N", "N", "N", "N", "Si", "Si", "Si", "Si", "Si", "Si", "Si", "Si", "N", "N", "N", "N", "N", "N", "N", "N", "N", "N", "Si", "Si", "Si", "Si", "Si", "Si", "Si", "Si", "N", "N", "N", "N", "N", "N", "N", "N", "N", "N", "Si", "Si", "Si", "Si", "Si", "Si", "Si", "Si", "N", "N", "N", "N", "N", "N", "N", "N", "N", "N", "N", "N", "Si", "Si", "Si", "Si", "Si", "Si", "Si", "Si", "N", "N", "N", "N", "N", "N", "N", "N", "N", "N", "Si", "Si", "Si", "Si", "Ti", "Ti", "Ti", "Ti", "Ti", "Ti", "Al", "Al", "Al", "Al", "Al", "Al", "Ti", "Ti", "Ti", "Ti", "Ti", "Ti", "Al", "Al", "Al", "Al", "Al", "Al", "Ti", "Ti", "Ti", "Ti", "Ti", "Ti", "Al", "Al", "Al", "Al", "Al", "Al", "Ti", "Ti", "Ti", "Ti", "Ti", "Ti", "Al", "Al", "Al", "Al", "Al", "Al"], "positions_angstrom": [[-2.397, 2.64, 6.534], [-10.139, 2.64, 6.534], [-4.316, 4.49, 6.71], [-12.058, 4.49, 6.71], [-6.486, 2.674, 5.5], [-14.228, 2.674, 5.5], [-5.366, 0.078, 5.989], [-13.108, 0.078, 5.989], [-3.924, 2.968, 5.928], [-11.666, 2.968, 5.928], [-1.309, 1.409, 6.053], [-9.051, 1.409, 6.053], [-1.311, 3.94, 6.152], [-9.053, 3.94, 6.152], [-0.106, 2.694, 6.346], [-7.848, 2.694, 6.346], [-1.415, 5.501, 6.854], [-9.157, 5.501, 6.854], [-6.213, 0.022, 7.577], [-13.955, 0.022, 7.577], [-5.227, 1.82, 6.013], [-12.969, 1.82, 6.013], [-3.04, 5.444, 7.486], [-10.782, 5.444, 7.486], [-5.354, 4.26, 8.086], [-13.096, 4.26, 8.086], [-0.1, 5.583, 8.052], [-7.843, 5.583, 8.052], [-15.394, 2.735, 8.14], [-7.652, 2.735, 8.14], [-5.274, 1.491, 8.033], [-13.016, 1.491, 8.033], [-2.644, 2.432, 8.268], [-10.386, 2.432, 8.268], [-3.626, 1.061, 8.594], [-11.368, 1.061, 8.594], [-6.079, 2.876, 8.725], [-13.822, 2.876, 8.725], [-1.23, 2.677, 9.21], [-8.972, 2.677, 9.21], [-0.337, 5.523, 9.775], [-8.079, 5.523, 9.775], [-1.194, 1.302, 10.279], [-8.936, 1.302, 10.279], [-1.208, 4.09, 10.213], [-8.95, 4.09, 10.213], [-3.872, 0.802, 10.279], [-11.614, 0.802, 10.279], [-6.017, 2.644, 10.432], [-13.76, 2.644, 10.432], [-6.566, 5.425, 10.652], [-14.308, 5.425, 10.652], [-5.442, 1.1, 10.974], [-13.184, 1.1, 10.974], [-2.522, 1.1, 11.358], [-10.264, 1.1, 11.358], [-6.393, 3.907, 11.523], [-14.135, 3.907, 11.523], [-1.6, 3.884, 11.9], [-9.333, 3.883, 11.889], [-2.743, 2.613, 12.213], [-10.474, 2.617, 12.191], [-2.238, 5.41, 12.463], [-9.976, 5.403, 12.435], [-15.501, 3.572, 12.533], [-7.753, 3.589, 12.542], [-5.067, 1.299, 12.674], [-12.805, 1.315, 12.645], [-5.126, 4.092, 12.722], [-12.846, 4.128, 12.658], [-4.188, 2.72, 13.195], [-11.95, 2.745, 13.109], [-5.186, 5.527, 13.677], [-12.909, 5.543, 13.643], [-2.286, 5.55, 14.193], [-10.002, 5.562, 14.145], [-7.548, 3.914, 14.223], [-15.309, 3.924, 14.209], [-6.741, 5.448, 14.423], [-14.486, 5.462, 14.305], [-1.463, 4.134, 14.746], [-9.193, 4.152, 14.73], [-3.898, 5.538, 14.82], [-11.594, 5.587, 14.779], [-3.91, 2.739, 14.976], [-11.7, 2.789, 14.831], [-1.479, 1.367, 14.691], [-9.198, 1.387, 14.608], [-6.77, 2.64, 15.133], [-14.529, 2.654, 15.114], [-7.605, 1.119, 15.174], [-15.32, 1.101, 15.13], [-2.205, 2.754, 15.489], [-10.036, 2.758, 15.296], [-5.3, 2.719, 16.07], [-13.034, 2.807, 15.998], [-4.136, 5.514, 16.534], [-11.862, 5.596, 16.487], [-5.226, 1.208, 17.006], [-12.913, 1.312, 16.922], [-5.314, 4.227, 17.014], [-13.023, 4.347, 16.858], [-0.035, 0.361, 16.659], [-7.88, 0.534, 16.768], [-1.736, 2.565, 17.171], [-9.92, 2.568, 16.98], [-2.747, 5.461, 17.46], [-10.549, 5.464, 17.601], [-1.379, 0.886, 17.624], [-9.294, 1.076, 17.623], [-6.463, 5.61, 17.545], [-14.116, 5.688, 17.54], [-16.091, 3.222, 18.759], [-10.28, 3.625, 18.581], [-20.969, 3.805, 19.273], [-15.647, 6.254, 19.828], [-10.525, 6.326, 19.731], [-20.905, 6.645, 19.59], [-13.288, 4.753, 19.705], [-7.976, 4.998, 19.672], [-18.276, 5.111, 19.362], [-13.224, 2.026, 19.468], [-7.898, 2.241, 19.61], [-18.517, 2.352, 19.596], [-12.001, 3.451, 21.605], [-6.896, 3.61, 21.847], [-17.242, 3.696, 21.614], [-12.298, 6.292, 21.769], [-7.059, 6.409, 21.851], [-17.45, 6.506, 21.795], [-14.729, 4.934, 21.911], [-9.56, 4.939, 21.838], [-19.889, 5.031, 21.715], [-14.719, 2.237, 21.788], [-9.517, 2.202, 21.802], [-19.921, 2.274, 21.836], [-13.778, 3.595, 24.08], [-8.616, 3.595, 24.08], [-18.939, 3.595, 24.08], [-13.778, 6.402, 24.08], [-8.616, 6.402, 24.08], [-18.939, 6.402, 24.08], [-16.358, 4.998, 24.08], [-11.197, 4.998, 24.08], [-21.52, 4.998, 24.08], [-16.358, 2.191, 24.08], [-11.197, 2.191, 24.08], [-21.52, 2.191, 24.08], [-15.448, 3.595, 26.388], [-10.286, 3.595, 26.388], [-20.609, 3.595, 26.388], [-15.448, 6.402, 26.388], [-10.286, 6.402, 26.388], [-20.609, 6.402, 26.388], [-12.867, 4.998, 26.388], [-7.706, 4.998, 26.388], [-18.029, 4.998, 26.388], [-12.867, 2.191, 26.388], [-7.706, 2.191, 26.388], [-18.029, 2.191, 26.388]]}, "notes_on_the_results": {"warnings": ["The film lies on a reconstruction that, when bare, is 0.28 J/m² above the other. The work to part assumes that the face has time to rebuild as it's bared, and would be 2.64 J/m² if it hadn't. A film that is laid cold may stay on the lower reconstruction, where it takes 1.50 J/m² to part.", "The face's reconstructions come from short searches, so the film or the bare face may prefer yet another.", "By PET-MAD's energies of known phases, these two would react, by 0.42 eV an atom. This is their contact before any new phase has grown."], "why_null": "work_to_part_by_PET_MAD_J_per_m2 and given_back_as_sides_relax_J_per_m2 weren't calculated for the slabs that give the work to part."}, "run_times": ["search of a film's placings with PET-MAD (160 atoms): 123 s on 16 vCPUs (Intel Xeon).", "r²SCAN+rVV10 relaxation of a slab, 5 runs (48 to 160 atoms): 45 to 1,094 s each on 16 vCPUs (Intel Xeon).", "r²SCAN+rVV10 single point of a bare slab, 2 runs (112 atoms): 40 to 94 s each on 16 vCPUs (Intel Xeon).", "r²SCAN+rVV10 single point of a bare film in the DFT code, 2 runs (48 atoms): 29 to 62 s each on 16 vCPUs (AMD EPYC, Intel Xeon).", "r²SCAN+rVV10 single point of a joined cell, 2 runs (160 atoms): 75 to 138 s each on 16 vCPUs (AMD EPYC, Intel Xeon).", "r²SCAN+rVV10 single point of a crystal (28 atoms): 23 s on 16 vCPUs (Intel Xeon).", "HSE06 single point of a crystal (28 atoms): 81 s on 16 vCPUs (Intel Xeon).", "search of a film's placings with PET-MAD (160 atoms): 125 s on 16 vCPUs (AMD EPYC).", "r²SCAN+rVV10 relaxation of a joined cell (160 atoms): 321 s on 16 vCPUs (Intel Xeon).", "r²SCAN+rVV10 relaxation of a bare slab, 2 runs (112 atoms): 90 to 1,190 s each on 16 vCPUs (AMD EPYC, Intel Xeon).", "r²SCAN+rVV10 relaxation of a bare film in the DFT code, 2 runs (48 atoms): 116 to 176 s each on 16 vCPUs (AMD EPYC, Intel Xeon)."]}